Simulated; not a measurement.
{"formula": "C11H9ClN2O4", "space_group": "P-1", "property": "electric field gradients and quadrupole couplings", "method": {"name": "r²SCAN+rVV10", "program": "dft", "known_error": "In our tests on 74 crystals, 83 quadrupole couplings of various elements lay typically 10% from the measured ones, and within 25% four times in five, though small ones can be far off."}, "notes": ["The gradients are for atoms at rest. Vzz is the tensor's principal value of largest size. A coupling is the size of eQVzz/h, for the isotope's tabulated quadrupole moment Q (Stone, IAEA, INDC(NDS)-0833, 2021). A site's number counts its element's sites in the structure's order.", "Our tests had no ²H, and no ¹⁴N in a molecule. Where water or a CH₃, NH₃ or NH₄ group turns, a measured coupling is an average, and can be far smaller."], "caution": "Some of these results are doubtful; see the notes after them.", "values": {"sites": {"C1": {"Vzz_1e21_V_per_m2": 2.34, "asymmetry": 0.71}, "C2": {"Vzz_1e21_V_per_m2": 2.57, "asymmetry": 0.27}, "C3": {"Vzz_1e21_V_per_m2": 3.09, "asymmetry": 0.25}, "C4": {"Vzz_1e21_V_per_m2": 2.36, "asymmetry": 0.24}, "C5": {"Vzz_1e21_V_per_m2": 1.49, "asymmetry": 0.81}, "C6": {"Vzz_1e21_V_per_m2": -1.9, "asymmetry": 0.78}, "C7": {"Vzz_1e21_V_per_m2": 2.83, "asymmetry": 0.81}, "C8": {"Vzz_1e21_V_per_m2": 2.26, "asymmetry": 0.32}, "C9": {"Vzz_1e21_V_per_m2": 4.31, "asymmetry": 0.15}, "C10": {"Vzz_1e21_V_per_m2": -3.71, "asymmetry": 0.52}, "C11": {"Vzz_1e21_V_per_m2": 1.38, "asymmetry": 0.32}, "H1": {"Vzz_1e21_V_per_m2": 2.89, "asymmetry": 0.07, "isotope": "2H", "quadrupole_coupling_size_MHz": 0.2, "highest_NQR_line_MHz": 0.153}, "H2": {"Vzz_1e21_V_per_m2": 2.86, "asymmetry": 0.06, "isotope": "2H", "quadrupole_coupling_size_MHz": 0.197, "highest_NQR_line_MHz": 0.151}, "H3": {"Vzz_1e21_V_per_m2": 2.68, "asymmetry": 0.09, "isotope": "2H", "quadrupole_coupling_size_MHz": 0.185, "highest_NQR_line_MHz": 0.143}, "H4": {"Vzz_1e21_V_per_m2": 2.88, "asymmetry": 0.1, "isotope": "2H", "quadrupole_coupling_size_MHz": 0.199, "highest_NQR_line_MHz": 0.154}, "H5": {"Vzz_1e21_V_per_m2": 2.65, "asymmetry": 0.09, "isotope": "2H", "quadrupole_coupling_size_MHz": 0.183, "highest_NQR_line_MHz": 0.141}, "H6": {"Vzz_1e21_V_per_m2": 2.86, "asymmetry": 0.14, "isotope": "2H", "quadrupole_coupling_size_MHz": 0.198, "highest_NQR_line_MHz": 0.155}, "H7": {"Vzz_1e21_V_per_m2": 2.76, "asymmetry": 0.04, "isotope": "2H", "quadrupole_coupling_size_MHz": 0.191, "highest_NQR_line_MHz": 0.145}, "H8": {"Vzz_1e21_V_per_m2": 2.81, "asymmetry": 0.05, "isotope": "2H", "quadrupole_coupling_size_MHz": 0.194, "highest_NQR_line_MHz": 0.148}, "H9": {"Vzz_1e21_V_per_m2": 2.76, "asymmetry": 0.04, "isotope": "2H", "quadrupole_coupling_size_MHz": 0.191, "highest_NQR_line_MHz": 0.145}, "O1": {"Vzz_1e21_V_per_m2": 21.0, "asymmetry": 0.55, "isotope": "17O", "quadrupole_coupling_size_MHz": 13.0, "highest_NQR_line_MHz": 3.7}, "O2": {"Vzz_1e21_V_per_m2": -21.4, "asymmetry": 0.98, "isotope": "17O", "quadrupole_coupling_size_MHz": 13.3, "highest_NQR_line_MHz": 3.52}, "O3": {"Vzz_1e21_V_per_m2": -22.2, "asymmetry": 0.65, "isotope": "17O", "quadrupole_coupling_size_MHz": 13.7, "highest_NQR_line_MHz": 3.85}, "O4": {"Vzz_1e21_V_per_m2": -22.5, "asymmetry": 0.6, "isotope": "17O", "quadrupole_coupling_size_MHz": 13.9, "highest_NQR_line_MHz": 3.93}, "N1": {"Vzz_1e21_V_per_m2": 6.19, "asymmetry": 0.65, "isotope": "14N", "quadrupole_coupling_size_MHz": 3.06, "highest_NQR_line_MHz": 2.79}, "N2": {"Vzz_1e21_V_per_m2": -2.41, "asymmetry": 0.28, "isotope": "14N", "quadrupole_coupling_size_MHz": 1.19, "highest_NQR_line_MHz": 0.977}, "Cl": {"Vzz_1e21_V_per_m2": 34.9, "asymmetry": 0.15, "Vzz_axis": "towards a neighbouring C", "isotope": "35Cl", "quadrupole_coupling_size_MHz": 69.0, "highest_NQR_line_MHz": 34.6}}}, "structure": {"cell": {"a": 7.49, "b": 7.184, "c": 11.179, "alpha": 107.3, "beta": 98.57, "gamma": 104.9}, "sites": [["C", "2i", 0.035, 0.3974, 0.1834], ["C", "2i", 0.0353, 0.2064, 0.9541], ["C", "2i", 0.078, 0.0679, 0.7335], ["C", "2i", 0.1172, 0.0126, 0.317], ["C", "2i", 0.12, 0.3232, 0.0889], ["C", "2i", 0.1363, 0.5215, 0.3126], ["C", "2i", 0.1501, 0.1683, 0.8656], ["C", "2i", 0.1625, 0.8701, 0.1011], ["C", "2i", 0.17, 0.62, 0.822], ["C", "2i", 0.2335, 0.9798, 0.2321], ["C", "2i", 0.3403, 0.5854, 0.3778], ["H", "2i", 0.1758, 0.1001, 0.4189], ["H", "2i", 0.1743, 0.0477, 0.6711], ["H", "2i", 0.232, 0.5634, 0.8932], ["H", "2i", 0.2629, 0.851, 0.0422], ["H", "2i", 0.2604, 0.777, 0.8414], ["H", "2i", 0.2728, 0.3622, 0.1192], ["H", "2i", 0.3542, 0.5561, 0.4686], ["H", "2i", 0.4153, 0.5018, 0.3169], ["H", "2i", 0.4087, 0.7501, 0.401], ["O", "2i", 0.0462, 0.7043, 0.4892], ["O", "2i", 0.1738, 0.4942, 0.6964], ["O", "2i", 0.4254, 0.1835, 0.9975], ["O", "2i", 0.4521, 0.3336, 0.8562], ["N", "2i", 0.0182, 0.5863, 0.3787], ["N", "2i", 0.3568, 0.2348, 0.9104], ["Cl", "2i", 0.4782, 0.0879, 0.2939]], "relaxed_in": "r²SCAN+rVV10", "starting_structure": "a measured one from the Crystallography Open Database"}, "ground_state": {"method": "r²SCAN+rVV10", "program": "dft", "energy_above_hull_meV_per_atom": 510, "magnetic_order": "none"}, "notes_on_the_results": {"notes": ["By Löwdin's projections, Cl's p orbital along the axis of Vzz holds 1.27 electrons, and the two across it 1.93 each on average. These counts move charge from anions to cations, so they compare only between sites with like neighbours, and to about 0.03 electron. In our tests such counts followed large changes of a gradient, but not always those of about 10%.", "Where the asymmetry is near 1, Vzz's sign and axis say little.", "The remaining notes are on the crystal's structure and ground state.", "Its volume ends 7% smaller and its cell's b ends 7% shorter than in the measured structure from which it began. The calculation leaves out thermal and zero-point expansion.", "In our tests on crystals of molecules, so narrow a gap in r²SCAN+rVV10 was typically 25 to 40% narrower than HSE06's, which may itself be too narrow."]}, "run_times": {"this_property": ["r²SCAN+rVV10 single point with electric field gradients (54 atoms, 90 k-points): 30 s on 16 vCPUs (AMD EPYC).", "r²SCAN+rVV10 single point (54 atoms, 90 k-points): 37 s on 16 vCPUs (AMD EPYC).", "Together these used 18 vCPU-minutes."]}}